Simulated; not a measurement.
{"formula": "CaTaF7", "space_group": "P2_1/m", "property": "effective masses", "method": {"name": "r²SCAN without spin–orbit coupling or phonons, as the bare bands' conductivity masses, averaged over each edge's carriers at 300 K", "program": "The DFT code and BoltzTraP2 26.3.1"}, "notes": ["A carrier's mass is the harmonic mean over directions.", "The distance to the next band is the least at one k-point, among the states within 0.1 eV of the edge.", "Coordinates of k are in the reciprocal axes of the conventional cell.", "The remaining notes are on the crystal's structure and ground state.", "The gap of a halide in r²SCAN is typically 25 to 35% too narrow, by our tests."], "caution": "Some of these results are doubtful; see the notes after them.", "values": {"electron_mass_mₑ": 14, "electron_masses_by_direction_mₑ": {"at 4° from the normal to the ab plane": 8.2, "at 4° from a": 21, "along b": 23}, "electron_density_of_states_mass_mₑ": 16, "effective_density_of_conduction_states_at_300_K_per_cm3": 1.6e+21, "conduction_bottom_at": "near k = (0.5, 0.33, −0.5)", "distance_to_the_next_conduction_band_eV": 0.0, "hole_mass_mₑ": 5.0, "hole_masses_by_direction_mₑ": {"along b": 2.2, "at 16° from a": 11, "at 16° from the normal to the ab plane": 16}, "hole_density_of_states_mass_mₑ": 5.8, "effective_density_of_valence_states_at_300_K_per_cm3": 3.5e+20, "valence_top_at": "Γ", "distance_to_the_next_valence_band_eV": 0.07}, "structure": {"cell": {"a": 4.758, "b": 7.04, "c": 6.505, "beta": 94.57}, "sites": [["Ca", "2e", 0.028, 0.25, 0.3208], ["Ta", "2e", 0.4762, 0.25, 0.7805], ["F", "2e", 0.1734, 0.25, 0.9576], ["F", "2e", 0.6041, 0.25, 0.4982], ["F", "2e", 0.6684, 0.25, 0.0602], ["F", "4f", 0.1942, 0.0753, 0.6316], ["F", "4f", 0.3125, 0.5184, 0.2159]], "relaxed_in": "r²SCAN", "starting_structure": "a guess, made by putting other elements into another crystal's structure, and relaxing or resizing it with learned potentials"}, "ground_state": {"method": "r²SCAN", "program": "dft", "energy_above_hull_meV_per_atom": 14, "magnetic_order": "none"}, "notes_on_the_results": {"notes": ["The remaining notes are on the crystal's structure and ground state.", "The crystal lies 14 meV per atom above another structure of this formula, one from the Materials Project in space group P2_1/c."], "on_the_method": {"known_error": "We have no test on bands as narrow as its electrons' and holes', whose masses depend strongly on the functional, and whose real carriers often hop as small polarons."}}, "run_times": {"this_property": ["r²SCAN single point with band energies, 4 runs (18 atoms, 48 k-points): from 10 s (bands at 78 k-points) to 18 s (bands at 320 k-points) on 16 vCPUs (AMD EPYC), summing to 58 s.", "r²SCAN single point with band energies, 2 runs (18 atoms, 48 k-points): 10 s (bands at 1 k-point) and 12 s (bands at 13 k-points) on 4 vCPUs (AMD EPYC).", "BoltzTraP2, band interpolation and Boltzmann transport (18 atoms, 10 bands, 345 irreducible k-points): 8 s on 4 vCPUs (AMD EPYC).", "Together these used 17 vCPU-minutes."]}}